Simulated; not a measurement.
{"formula": "Ca4Bi1.467P0.533O", "space_group": "I4/mmm", "property": "random alloy", "of": {"alloy": "Ca4(Bi1-xPx)2O", "x": 0.267}, "method": {"name": "r²SCAN+rVV10 on a special quasirandom cell of 105 atoms, at 0 K and without the entropy of mixing; the gap is HSE06's without spin–orbit coupling, self-consistent on one k-point, plus what a dense mesh adds in the end members, and with degenerate band edges averaged", "program": "The DFT code, and icet 4.0 for the arrangement", "known_error": "In our tests on 56 compounds of Tl, Pb or Bi, HSE06 without spin–orbit coupling missed the measured gap by 0.5 eV on average, and was usually too wide; in 15 alloys, mostly of tetrahedral semiconductors, its bowing was 0.2 eV off on average."}, "notes": ["A point with no name holds a band edge of an end member, and in the alloy may lie on a valley's slope.", "The distances are means over each shared site's 9 nearest atoms.", "The formation energy is relative to fcc Ca, rhombohedral Bi, black P (measured enthalpies usually start from red P or else from white P, which lies higher) and O₂ molecules.", "Coordinates of k are in the reciprocal axes of the conventional cell."], "caution": "Some of these results are doubtful; see the notes after them.", "values": {"band_gap_eV": 1.57, "band_gap_with_spin_orbit_eV": 1.14, "gap_type": "indirect", "valence_top_at": "Γ", "conduction_bottom_at": "zone-boundary point k = (0, 0, 1)", "least_direct_gap_eV": 1.82, "gaps_to_the_conduction_edge_at_other_points_eV": {"near k = (0, 0, 0.48)": 1.72}, "bowing_at_this_x_eV": 0.11, "bowing_with_spin_orbit_eV": 0.38, "end_members_gaps_in_this_structure_eV": {"Ca4Bi2O": 1.42, "Ca4P2O": 2.04}, "mixing_energy_meV_per_atom": 14.2, "interaction_parameter_eV_per_shared_site": 0.254, "formation_energy_eV_per_atom": -1.789, "density_g_per_cm3": 4.75, "volume_Å3_per_atom": 24.92, "volume_above_vegards_law_percent": 0.5, "mean_nearest_neighbour_distances_Å": {"Ca–Bi": 3.3, "Ca–P": 3.16}}, "structure": {"cell": {"a": 4.638, "c": 16.216}, "sites": [["Ca", "4c", 0, 0.5, 0], ["Ca", "4e", 0, 0, 0.1681], [{"Bi": 0.733, "P": 0.267}, "4e", 0, 0, 0.3612], ["O", "2a", 0, 0, 0]], "relaxed_in": "r²SCAN+rVV10", "starting_structure": "one between the relaxed Ca4Bi2O and Ca4P2O, both begun in the structure of Ca4Bi2O, which is a calculated one from the Materials Project"}, "ground_state": {"method": "r²SCAN+rVV10", "program": "dft", "energy_above_hull_meV_per_atom": 14}, "notes_on_the_results": {"notes": ["The valence top is the mean of levels that lie up to 0.16 eV apart in this cell.", "The gap with spin–orbit coupling is HSE06's, less the 0.43 eV that the coupling takes from r²SCAN+rVV10's gap in this cell.", "The structure is the supercell's average, in Ca4Bi2O's symmetry, and the atoms lie up to 0.42 Å from its sites. A learned potential took the relaxation's first steps, and DFT finished it."]}, "run_times": {"this_property": ["r²SCAN+rVV10 single point, 3 runs (7 atoms): from 3 s (36 k-points) to 7 s (243 k-points) on 4 vCPUs, summing to 15 s.", "r²SCAN+rVV10 relaxation (7 atoms, 75 k-points, 4 steps): 7 s on 4 vCPUs (Intel Xeon 6975P-C).", "r²SCAN+rVV10 single point with band energies, 3 runs (7 atoms, 75 k-points): from 4 s (bands at 12 k-points) to 10 s (bands at 39 k-points) on 4 vCPUs, summing to 19 s.", "r²SCAN+rVV10+SOC single point with band energies, 2 runs (7 atoms, 36 k-points): 10 s (with a search for the band edges over many further k-points) and 11 s (bands at 10 k-points) on 4 vCPUs.", "The learned potential PET-MAD, first guess at the structure, which DFT may not use (7 atoms): 11 s on 4 vCPUs (AMD EPYC).", "r²SCAN+rVV10 single point, 4 runs (7 atoms): from 8 s (243 k-points) to 16 s (120 k-points) on 4 vCPUs (Intel Xeon), summing to 49 s.", "r²SCAN+rVV10 relaxation (7 atoms, 75 k-points, 5 steps): 12 s on 4 vCPUs (Intel Xeon).", "r²SCAN+rVV10 relaxation (105 atoms, 2×2×2 k-mesh, 6 steps): 4.0 min on 16 vCPUs (Intel Xeon).", "r²SCAN+rVV10 single point with band energies, 6 runs (7 atoms): from 6 s (75 k-points, bands at 6 k-points) to 11 s (15 k-points, bands at 4 k-points) on 4 vCPUs (Intel Xeon), summing to 49 s.", "r²SCAN+rVV10 single point with band energies (105 atoms, 1 k-point, bands at 3 k-points): 72 s on 16 vCPUs (Intel Xeon).", "The learned potential PET-MAD, relaxations of the shaken end members, with the choice of their supercell (105 atoms): 58 s on 4 vCPUs (AMD EPYC).", "HSE06 single point with band energies, 4 runs (7 atoms, bands at 4 k-points): from 11 s (75 k-points) to 23 s (147 k-points) on 16 vCPUs (Intel Xeon), summing to 71 s.", "icet and the learned potential PET-MAD, search for a special quasirandom structure, and its relaxation to start DFT from (105 atoms): 66 s on 4 vCPUs (AMD EPYC).", "r²SCAN+rVV10+SOC single point with band energies, 2 runs (7 atoms, 15 k-points, bands at 4 k-points): 18 s each on 4 vCPUs (Intel Xeon).", "r²SCAN+rVV10+SOC single point with band energies (105 atoms, 1 k-point, bands at 2 k-points): 5.3 min on 16 vCPUs (Intel Xeon).", "HSE06 single point with unfolded bands (105 atoms, 1 k-point, bands at 3 k-points): 39 min on 32 vCPUs (Intel Xeon).", "Together these used 24 vCPU-hours.", "Of these, the runs added for a random alloy's supercell (methods run: r²SCAN+rVV10, a learned potential, HSE06, r²SCAN+rVV10+SOC) used 24 vCPU-hours.", "A calculation may also rest on runs that weren't added for it.", "Its runs, timed or not, include those on its pure end members."]}}